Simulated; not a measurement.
{"formula": "BeVSi2O6", "space_group": "C2/c", "property": "effective masses", "method": {"name": "r²SCAN+U without spin–orbit coupling or phonons, as the bare bands' conductivity masses, averaged over each edge's carriers at 300 K", "program": "The DFT code and BoltzTraP2 26.3.1"}, "notes": ["A carrier's mass is the harmonic mean over directions.", "The distance to the next band is the least at one k-point, among the states within 0.1 eV of the edge.", "The moments are held in their order, which a real crystal may have lost at 300 K. Another order, even of nearly the same energy, can halve or double a heavy mass.", "Values are capped at 50 mₑ. A heavier mass is only rough, and the interpolation's noise can make it far too light.", "These masses can depend strongly on the U, and with the same U two codes differed by a quarter in one of our tests. Real carriers in such a crystal may hop as small polarons, which are left out.", "Coordinates of k are in the reciprocal axes of the conventional cell.", "The remaining notes are on the crystal's structure and ground state.", "In our tests on oxides, the gap in r²SCAN with a U missed measured ones by 0.5 eV on average, and was about as often too wide as too narrow.", "r²SCAN+U can choose the wrong magnetic order, or give one to a crystal that really has none."], "caution": "Some of these results are doubtful; see the notes after them.", "structure": {"cell": {"a": 9.446, "b": 9.209, "c": 5.209, "beta": 112.47}, "sites": [["Be", "4e", 0, 0.2013, 0.25], ["V", "4e", 0, 0.8959, 0.25], ["Si", "8f", 0.1898, 0.413, 0.6855], ["O", "8f", 0.0993, 0.2654, 0.5595], ["O", "8f", 0.1214, 0.0924, 0.1834], ["O", "8f", 0.1464, 0.4639, 0.9451]], "relaxed_in": "r²SCAN+U (U = 1 eV on V)", "starting_structure": "a calculated one from the Alexandria database"}, "values": {"electron_mass_mₑ": 0.53, "electron_masses_by_direction_mₑ": {"along b": 0.46, "at 2° from [10−1]": 0.53, "at 20° from the normal to the ab plane": 0.61}, "electron_density_of_states_mass_mₑ": 0.52, "effective_density_of_conduction_states_at_300_K_per_cm3": 9.4e+18, "conduction_bottom_at": "Γ", "distance_to_the_next_conduction_band_of_its_spin_eV": 0.58, "hole_mass_mₑ": "over 50", "hole_masses_by_direction_mₑ": {"at 12° from a": 45, "along b": 48, "at 12° from the normal to the ab plane": "over 50"}, "hole_density_of_states_mass_mₑ": 22, "effective_density_of_valence_states_at_300_K_per_cm3": 2.5e+21, "valence_top_at": "zone-boundary point k = (0, 1, 0)", "distance_to_the_next_valence_band_of_its_spin_eV": 0.05}, "ground_state": {"method": "r²SCAN+U", "program": "dft", "energy_above_hull_meV_per_atom": 40, "magnetic_order": "antiferromagnetic"}, "notes_on_the_results": {"notes": ["Holes, whose edge lies at the zone-boundary point k = (0, 1, 0): 44.8 mₑ at 12° from a, 48.5 along b and 96 at 12° from the normal to the ab plane, with a harmonic mean of 56. Their density-of-states mass, with all bands and valleys, is 21.6 mₑ. At the edge's own wavevector, the next band of its spin lies 0.13 eV lower. Among the states within 0.1 eV of the edge, that vertical distance falls to about 0.05 eV."], "on_the_method": {"known_error": "We have no test on magnets or on bands as narrow as its holes', whose masses depend strongly on the functional and the U, and whose real carriers often hop as small polarons."}}, "run_times": {"this_property": ["r²SCAN+U single point with band energies, 5 runs (20 atoms, 192 k-points, spin-polarised): from 30 s (bands at 84 k-points) to 3.1 min (bands at 320 k-points) on 16 vCPUs (Intel Xeon), summing to 6.3 min.", "BoltzTraP2, band interpolation and Boltzmann transport (20 atoms, 8 bands, 283 irreducible k-points): 10 s on 4 vCPUs (AMD EPYC).", "Together these used 1.7 vCPU-hours."]}}